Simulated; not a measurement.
{"property": "hyperfine couplings of a paramagnetic defect, as ESR and ENDOR would see them", "host": "α-quartz SiO₂", "formula": "SiO2", "defect": "C on a site of Si next to Ga on a site of Si", "symbol": "C_Si–Ga_Si", "charge": 0, "spin_S": "1/2", "method": "Every coupling is calculated by DFT, and not measured, in the plane-wave PAW program VASP 6.6.1 (a patched build), with the tensors as in Szász, Hornos, Marsman and Gali (Phys. Rev. B 88, 075202). Each is under its method's name: the screened hybrid HSE06; DD-PBE0, an unscreened hybrid with a share of 1/ε∞ = 0.417 of exact exchange (with ε∞ from r²SCAN in our DFT code); the meta-GGA r²SCAN; or the GGA PBEsol. With less exact exchange a trapped carrier tends to spread further. The cell has 144 sites, on r²SCAN's lattice from our DFT code, with the Γ point alone, a cutoff of 405 eV and the PAW files C, Ga_d_GW, O and Si_GW. The starting structure and the spin came from an earlier search over sites, shapes and spins, in r²SCAN and HSE06 in our DFT code. HSE06 relaxed it at that spin, aiming at forces under 0.05 eV/Å. Each method was then made self-consistent at that one structure and spin, from HSE06's orbitals. The contact term includes VASP's perturbative term for the core's polarisation at C and O, which VASP finds with a GGA's potential in every method. It leaves out the frozen core's polarisation at Ga and Si. The calculation is scalar-relativistic, with no spin–orbit coupling, and so has no g shift and no orbital term. It has no vibrations either. Nuclear spins, moments and abundances are from EasySpin's table, after Stone (IAEA INDC(NDS)-0658 and 0650).", "lab_check": "For nuclei other than transition-metal guests' own, the method passed its check against 73 measured couplings of 45 centres: HSE06's median error in a coupling's size was 7%, with 65 within 30%. DD-PBE0's was 7%, r²SCAN's 10% and PBEsol's 19%. HSE06's median error in 16 measured quadrupole couplings' sizes was 8%, and 58 of 71 centres had the point group of their source's model. Signs weren't checked, and many of the measured values were read from abstracts or from others' tables. Another 8 measured centres have no finished calculation.", "known_error": "In tests in HSE06 on a few centres, the largest coupling of the atom with the most spin changed by up to 7% in a cell twice as large (5 centres, in SiC, AlN, Si₃N₄ and HfO₂), by up to 3% with a higher cutoff and finer grids (9 centres), and by under 1% when relaxed further (10). In the first two of those tests, weaker couplings changed by up to 11% and 6%. All of those were at the Γ point. For five more centres in smaller cells of InGaZnO₄, In₂O₃ and ZnO, three of them at a mean-value point, the higher cutoff and finer grids changed none by over 4%. In narrower gaps the spin reaches further, and the errors are larger: for Se⁺ in Si, in PBEsol, 512 sites on a mesh changed the nearest Si's coupling by about 20%, and a weaker one by over a factor of two. Each PAW file was tested on a few small radicals or free ions, against all-electron X2C in PySCF in the same functional, with the coupling's operator by our own code. Each isotope below has VASP's error in a for the worst test with s-like spin, and for the worst with pure p or d spin, whose a comes from polarisation alone, where there was such a test. Those errors are percentages of the all-electron HSE06 value, and a positive one lies on the side away from zero. With p or d spin, much of r²SCAN's and PBEsol's difference from HSE06 in a is this error in the core's treatment, so b and the atoms' spins compare the functionals more fairly. The field gradients weren't tested in that way. Quadrupole couplings of B, Zn, Ga, Ge and In may be somewhat off. Searching 61 defects again, with three times the random moves, found a lower state at 7 of their 183 stable charges (4%).", "definitions": "Couplings are for H = S·A·I, with the state's whole spin S, and include the sign of the isotope's magnetic moment. The isotropic part a is the contact term. The axial part b is half of the dipolar principal value of largest size, so an axial tensor has a + 2b along its axis and a − b across it. At g = 2, 28.0 MHz splits a line by 1 mT. Vzz is the electric field gradient's principal value of largest size, and η is |Vxx − Vyy|/|Vzz|. In the methods other than HSE06, b and Vzz are from the principal values whose axes lie nearest to HSE06's. An atom's spin is the net spin, in electrons, of all the space that is nearer to it than to any other atom, so a vacancy's is shared among its neighbours. The parts by angular momentum are those within its PAW sphere, which misses much of a diffuse orbital and can take in some of a neighbour's. Places are in Å from the defect's middle. They and the axes are in the Cartesian frame of the primitive cell below. A small v is a vacancy.", "structure_in_HSE06": {"in_words": "One Ga lies on a 4-fold site of Si, with 4 O at 1.77 to 1.95 Å. One C lies 0.75 Å from a 4-fold site of Si, with 3 O at 1.23 to 1.31 Å. Those two atoms are 3.10 Å apart.", "atoms_as_element_x_y_z_spin": ["Ga 0.99 0.27 -1.16 0.00", "C -0.99 -0.27 1.16 0.00", "O -0.04 -0.34 0.37 0.00", "O -1.72 -1.32 1.36 0.00", "O -1.30 0.79 1.85 0.00", "O 0.27 1.79 -1.72 0.00", "O 2.61 0.53 -0.48 0.00", "O 0.91 -1.03 -2.38 0.00", "O -2.52 0.59 -0.72 0.93"]}, "spin_on_all_atoms_by_element": {"HSE06": {"C": 0.0, "Ga": 0.0, "O": 1.0, "Si": 0.0}, "DD-PBE0": {"C": 0.0, "Ga": 0.0, "O": 1.0, "Si": 0.0}, "r²SCAN": {"C": 0.0, "Ga": 0.0, "O": 1.01, "Si": -0.01}, "PBEsol": {"C": 0.0, "Ga": 0.0, "O": 1.0, "Si": -0.01}}, "isotopes": {"¹³C": {"I": "1/2", "γ/2π_MHz/T": 10.708, "natural_abundance_percent": 1.07, "tests_on_radicals": {"with s-like spin": {"all_electron_a_in_HSE06_MHz": 288, "VASP's_error_percent": {"HSE06": 1, "r²SCAN": 9, "PBEsol": 5}}, "with pure p spin": {"all_electron_a_in_HSE06_MHz": 83.2, "VASP's_error_percent": {"HSE06": 5, "r²SCAN": 40, "PBEsol": 19}}, "VASP's_error_in_b_in_HSE06_percent": 3}}, "⁶⁹Ga": {"I": "3/2", "γ/2π_MHz/T": 10.248, "Q_barn": 0.171, "natural_abundance_percent": 60.108, "tests_on_radicals": {"with s-like spin": {"all_electron_a_in_HSE06_MHz": 1783, "VASP's_error_percent": {"HSE06": -1, "r²SCAN": -3, "PBEsol": 0}}, "with pure p spin": {"all_electron_a_in_HSE06_MHz": -310, "VASP's_error_percent": {"HSE06": 22, "r²SCAN": 31, "PBEsol": 5}}, "VASP's_error_in_b_in_HSE06_percent": -2}}, "¹⁷O": {"I": "5/2", "γ/2π_MHz/T": -5.774, "Q_barn": -0.0256, "natural_abundance_percent": 0.038, "tests_on_radicals": {"with s-like spin": {"all_electron_a_in_HSE06_MHz": -275, "VASP's_error_percent": {"HSE06": 3, "r²SCAN": 15, "PBEsol": 6}}, "with pure p spin": {"all_electron_a_in_HSE06_MHz": -58.8, "VASP's_error_percent": {"HSE06": 5, "r²SCAN": 69, "PBEsol": 19}}, "VASP's_error_in_b_in_HSE06_percent": 2}}, "²⁹Si": {"I": "1/2", "γ/2π_MHz/T": -8.465, "natural_abundance_percent": 4.6832, "tests_on_radicals": {"with s-like spin": {"all_electron_a_in_HSE06_MHz": -416, "VASP's_error_percent": {"HSE06": 1, "r²SCAN": -5, "PBEsol": 2}}, "with pure p spin": {"all_electron_a_in_HSE06_MHz": -145, "VASP's_error_percent": {"HSE06": 3, "r²SCAN": -15, "PBEsol": 8}}, "VASP's_error_in_b_in_HSE06_percent": -1}}}, "about_the_shells": "No symmetry was imposed on the runs. The approximate point group has those of the crystal's operations that keep the nearby atoms within 0.07 Å (0.2 Å in a flexible network, if its bonds match), and the main spins and their couplings within 15%, in HSE06 or on a mesh if one was run. Spins and tensors are averaged over it, since the supercell and its k-point often have less symmetry than the defect. Where they split like nuclei by more than that, the group found is too low. A shell is the nuclei of one element that lie about as far from the defect's middle and whose principal values match within about 5% of the largest, by symmetry or by chance. Its values are their mean, and its place, neighbours and axis are those of one of them. Only the defect's own atoms, those with the most spin and the most strongly coupled are given, and none that lies nearly as close to the defect's image in the next cell. The values are for one frozen structure, whose spin can be gathered on fewer atoms than ESR finds. A real centre that hops or tunnels between like distortions shows their average, and one on another of the host's sites may differ.", "approximate_point_group": "C1", "shells": [{"nucleus": "¹³C", "count": 1, "role": "the defect's own", "place_Å": "-0.99 -0.27 1.16", "from_the_nearest_atom_with_the_most_spin_Å": 2.56, "neighbours": "3 O at 1.23 to 1.31 Å", "spin_on_each_atom": {"HSE06": -0.001, "DD-PBE0": -0.001, "r²SCAN": -0.001, "PBEsol": -0.001}, "isotropic_a_MHz": {"HSE06": -0.01, "DD-PBE0": 0.03, "r²SCAN": -0.08, "PBEsol": -0.2}, "core's_part_of_a_in_HSE06_MHz": 0.01, "axial_b_MHz": {"HSE06": 0.96, "DD-PBE0": 0.99, "r²SCAN": 0.94, "PBEsol": 0.84}, "principal_values_in_HSE06_MHz": [1.9, -1.06, -0.88], "axis_of_b_in_HSE06": "0.60 -0.34 0.72"}, {"nucleus": "⁶⁹Ga", "count": 1, "role": "the defect's own", "place_Å": "0.99 0.27 -1.16", "from_the_nearest_atom_with_the_most_spin_Å": 3.55, "neighbours": "4 O at 1.77 to 1.95 Å", "spin_on_each_atom": {"HSE06": 0.0, "DD-PBE0": 0.0, "r²SCAN": 0.0, "PBEsol": 0.0}, "isotropic_a_MHz": {"HSE06": 0.1, "DD-PBE0": 0.05, "r²SCAN": 0.19, "PBEsol": 0.1}, "axial_b_MHz": {"HSE06": 0.39, "DD-PBE0": 0.4, "r²SCAN": 0.39, "PBEsol": 0.37}, "principal_values_in_HSE06_MHz": [0.88, -0.3, -0.28], "axis_of_b_in_HSE06": "0.99 -0.08 -0.10", "quadrupole_coupling_eQVzz/h_MHz": {"HSE06": 53.4, "DD-PBE0": 54.3, "r²SCAN": 51.8, "PBEsol": 51.5}, "η_in_HSE06": 0.15}, {"nucleus": "¹⁷O", "count": 1, "role": "the one with the most spin in HSE06", "place_Å": "-2.52 0.59 -0.72", "neighbours": "1 Si at 1.66 Å", "spin_on_each_atom": {"HSE06": 0.932, "DD-PBE0": 0.953, "r²SCAN": 0.906, "PBEsol": 0.835}, "spin_in_its_sphere_in_HSE06": {"s": 0.012, "p": 0.72}, "isotropic_a_MHz": {"HSE06": -37.9, "DD-PBE0": -48.0, "r²SCAN": -91.8}, "core's_part_of_a_in_HSE06_MHz": 113, "axial_b_MHz": {"HSE06": -135, "DD-PBE0": -137, "r²SCAN": -133, "PBEsol": -121}, "principal_values_in_HSE06_MHz": [-308, 98.2, 96.5], "axis_of_b_in_HSE06": "-0.34 0.66 0.67", "quadrupole_coupling_eQVzz/h_MHz": {"HSE06": -15.9, "DD-PBE0": -16.2, "r²SCAN": -15.6, "PBEsol": -14.0}, "η_in_HSE06": 0.47}, {"nucleus": "²⁹Si", "count": 1, "place_Å": "-4.04 0.22 -1.25", "from_the_nearest_atom_with_the_most_spin_Å": 1.66, "neighbours": "4 O at 1.60 to 1.66 Å", "spin_on_each_atom": {"HSE06": -0.002, "DD-PBE0": -0.001, "r²SCAN": -0.006, "PBEsol": -0.005}, "spin_in_its_sphere_in_HSE06": {"s": -0.005, "p": -0.009, "d": 0.004}, "isotropic_a_MHz": {"HSE06": 40.0, "DD-PBE0": 41.8, "r²SCAN": 42.0, "PBEsol": 39.7}, "axial_b_MHz": {"HSE06": -0.93, "DD-PBE0": -0.77, "r²SCAN": -0.78, "PBEsol": -0.91}, "principal_values_in_HSE06_MHz": [41.3, 40.5, 38.1], "axis_of_b_in_HSE06": "0.94 0.22 0.27"}, {"nucleus": "¹⁷O", "count": 1, "place_Å": "-3.83 -0.93 -2.34", "from_the_nearest_atom_with_the_most_spin_Å": 2.58, "neighbours": "2 Si at 1.60 to 1.62 Å", "spin_on_each_atom": {"HSE06": 0.045, "DD-PBE0": 0.033, "r²SCAN": 0.06, "PBEsol": 0.086}, "spin_in_its_sphere_in_HSE06": {"s": 0.001, "p": 0.042}, "isotropic_a_MHz": {"HSE06": -2.67, "DD-PBE0": -4.45, "r²SCAN": -5.08, "PBEsol": 0.12}, "core's_part_of_a_in_HSE06_MHz": 7.14, "axial_b_MHz": {"HSE06": -8.89, "DD-PBE0": -6.93, "r²SCAN": -11.3, "PBEsol": -14.8}, "principal_values_in_HSE06_MHz": [-20.5, 6.23, 6.21], "axis_of_b_in_HSE06": "0.79 0.41 0.44", "quadrupole_coupling_eQVzz/h_MHz": {"HSE06": -5.28, "DD-PBE0": -5.48, "r²SCAN": -4.89, "PBEsol": -4.64}, "η_in_HSE06": 0.42}, {"nucleus": "²⁹Si", "count": 1, "place_Å": "-2.89 -2.07 -3.00", "from_the_nearest_atom_with_the_most_spin_Å": 3.52, "neighbours": "4 O at 1.61 to 1.62 Å", "spin_on_each_atom": {"HSE06": 0.0, "DD-PBE0": 0.0, "r²SCAN": 0.0, "PBEsol": 0.0}, "isotropic_a_MHz": {"HSE06": 1.72, "DD-PBE0": 1.53, "r²SCAN": 2.38, "PBEsol": 2.81}, "axial_b_MHz": {"HSE06": -0.42, "DD-PBE0": -0.4, "r²SCAN": -0.46, "PBEsol": -0.53}, "principal_values_in_HSE06_MHz": [2.2, 2.09, 0.87], "axis_of_b_in_HSE06": "0.13 0.76 0.63"}], "agreement_between_methods": {"about": "Each is against HSE06. The overlap is 1 − Σ|s − s′|/Σ(|s| + |s′|) over all atoms, and is 1 where their spins are the same. The counts and the mean are over the shells above that have a principal value of 5 MHz or more in HSE06, and the mean is of the changes' sizes, in the principal value whose axis lies nearest to that of HSE06's largest.", "DD-PBE0": {"overlap_of_the_atoms'_spins": 0.98, "shells_with_the_same_sign_of_a": "3 of 3", "same_strongest_shell": true, "mean_change_in_the_largest_principal_value_percent": 6}, "r²SCAN": {"overlap_of_the_atoms'_spins": 0.97, "shells_with_the_same_sign_of_a": "3 of 3", "same_strongest_shell": true, "mean_change_in_the_largest_principal_value_percent": 18}, "PBEsol": {"overlap_of_the_atoms'_spins": 0.9, "shells_with_the_same_sign_of_a": "2 of 3", "same_strongest_shell": true, "mean_change_in_the_largest_principal_value_percent": 20}}, "host_crystal": {"space_group": "P3_221", "primitive_cell_Å": ["4.9192 0.0000 0.0000", "-2.4596 4.2602 0.0000", "0.0000 0.0000 5.4160"], "supercell_matrix": [[-2, 1, 0], [-2, -3, 0], [2, 1, 2]], "nearest_image_Å": 13}, "run_times": ["a rough start in PBEsol or PBEsol+U, an HSE06 relaxation, and the couplings in HSE06 and then in the three other methods, in VASP (144 atoms): 5,532 s on 16 vCPUs (Intel Xeon)."]}